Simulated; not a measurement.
{"formula": "RbMnCl3", "space_group": "Pm-3m", "property": "altermagnetism and spin splitting", "method": {"name": "r²SCAN+U (U = 1.7 eV on Mn)", "program": "dft", "known_error": "Its classing of a given order agreed with a second analysis for all 137 antiferromagnets in our tests, so it is as sure as the calculated order and structure."}, "notes": ["In the calculated order, spins are opposed in all of the Mn–Mn pairs at 5.07 Å and in none at 7.17 Å. The real crystal's pattern can be another.", "The remaining notes are on the crystal's structure and ground state.", "In our tests on five chlorides and bromides, the gap in r²SCAN with a U was up to 1.5 eV too narrow.", "r²SCAN+U can choose the wrong magnetic order, or give one to a crystal that really has none."], "structure": {"cell": {"a": 5.071}, "sites": [["Rb", "1a", 0, 0, 0], ["Mn", "1b", 0.5, 0.5, 0.5], ["Cl", "3c", 0, 0.5, 0.5]], "relaxed_in": "r²SCAN+U (U = 1.7 eV on Mn)", "starting_structure": "a calculated one from the Materials Cloud three-dimensional crystals database, as copied in the data set Massive Atomic Diversity"}, "values": {"is_altermagnet": false, "largest_spin_moment_within_a_sphere_μB": 4.47}, "measured": ["Measured on RbMnCl3 (phase not stated): ordered moment 4.2 μB (for Mn, 4.2 K, from (102) magnetic line, neutron diffraction)."], "ground_state": {"method": "r²SCAN+U", "program": "dft", "energy_above_hull_meV_per_atom": 0, "magnetic_order": "antiferromagnetic"}, "notes_on_the_results": {"notes": ["It isn't an altermagnet, since a translation takes one spin's atoms to the other's, which makes the two spins' bands the same at every k-point. None of the orders that were searched is one."]}}